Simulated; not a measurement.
{"formula": "LaFeO3", "space_group": "P4mm", "property": "effective masses", "method": {"name": "r²SCAN+U without spin–orbit coupling or phonons, as the bare bands' conductivity masses, averaged over each edge's carriers at 300 K", "program": "The DFT code and BoltzTraP2 26.3.1"}, "notes": ["A carrier's mass is the harmonic mean over directions.", "The distance to the next band is the least at one k-point, among the states within 0.1 eV of the edge.", "The moments are held in their order, which a real crystal may have lost at 300 K. Another order, even of nearly the same energy, can halve or double a heavy mass.", "These masses can depend strongly on the U, and with the same U two codes differed by a quarter in one of our tests. Real carriers in such a crystal may hop as small polarons, which are left out.", "The remaining notes are on the crystal's structure and ground state.", "In our tests on oxides, the gap in r²SCAN with a U missed measured ones by 0.5 eV on average, and was about as often too wide as too narrow.", "r²SCAN+U can choose the wrong magnetic order, or give one to a crystal that really has none."], "caution": "Some of these results are doubtful; see the notes after them.", "structure": {"cell": {"a": 3.918, "c": 3.948}, "sites": [["La", "1a", 0, 0, 0], ["Fe", "1b", 0.5, 0.5, 0.4708], ["O", "1b", 0.5, 0.5, 0.9615], ["O", "2c", 0.5, 0, 0.4462]], "relaxed_in": "r²SCAN+U (U = 2.5 eV on Fe)", "starting_structure": "a calculated one from the Open Quantum Materials Database"}, "values": {"electron_mass_mₑ": 5.8, "electron_masses_by_direction_mₑ": {"in the ab plane": 5.8, "along c": 5.9}, "electron_density_of_states_mass_mₑ": 13, "effective_density_of_conduction_states_at_300_K_per_cm3": 1.2e+21, "distance_to_the_next_conduction_band_of_its_spin_eV": 0.0, "hole_mass_mₑ": 0.93, "hole_masses_by_direction_mₑ": {"in the ab plane": 0.93, "along c": 0.92}, "hole_density_of_states_mass_mₑ": 7.9, "effective_density_of_valence_states_at_300_K_per_cm3": 5.6e+20, "distance_to_the_next_valence_band_of_its_spin_eV": 0.0}, "ground_state": {"method": "r²SCAN+U", "program": "dft", "energy_above_hull_meV_per_atom": 69, "magnetic_order": "antiferromagnetic"}, "notes_on_the_results": {"notes": ["The magnetic cell is twice as large as the crystal's primitive cell. That folds the bands, so the next band can be the same one, brought from another wavevector.", "The remaining notes are on the crystal's structure and ground state.", "The crystal's relaxation moved far from the starting structure.", "The crystal lies 69 meV per atom above another structure of this formula, a measured one (COD 1561805) in space group Pnma."], "on_the_method": {"known_error": "We have no test on magnets or on bands as narrow as its electrons', whose masses depend strongly on the functional and the U, and whose real carriers often hop as small polarons."}}, "run_times": {"this_property": ["r²SCAN+U single point with band energies, 2 runs (10 atoms, 7×7×7 k-mesh, spin-polarised): 13 s (bands at 2 k-points) and 22 s (bands at 50 k-points) on 4 vCPUs (Intel Xeon).", "r²SCAN+U single point with band energies, 5 runs (10 atoms, 7×7×7 k-mesh, spin-polarised): from 10 s (bands at 259 k-points) to 57 s (bands at 320 k-points) on 16 vCPUs, summing to 2.2 min.", "BoltzTraP2, band interpolation and Boltzmann transport (10 atoms, 14 bands, 816 irreducible k-points): 36 s on 4 vCPUs (AMD EPYC).", "Together these used 41 vCPU-minutes."]}}